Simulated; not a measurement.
{"reaction": "SnH3(NEtMe) → SnH2(NEtMe) + H", "what": "Loss of H from (ethylmethylamido)trihydridotin as a radical, in the gas", "ligands": {"NEtMe": "ethylmethylamido"}, "about": "Each species is calculated as one uncharged molecule in vacuum, in its lowest form found, whatever its form in a real solid, liquid or vapour. Molecules are chosen to fill series, and some have never been made.", "series": ["Loss of H from MH3(NEtMe) as a radical, in the gas", "Loss of X from Sn(NEtMe)X3 as a radical, in the gas", "Loss of H from SnH3Z as a radical, in the gas"], "method": {"program": "The DFT code, in Gaussian basis sets, with all electrons and scalar relativity (X2C).", "structures": "Shapes, conformers and spins were searched with the learned potential OrbMol-v2. The lowest few of each spin were then relaxed in PBE0-D3(BJ), which also gave the harmonic vibrations. That used x2c-TZVPPall on C and H, and the energies' basis on other atoms.", "energies": "Single points on those structures, each with a search for lower electronic states, in x2c-TZVPPall (quadruple zeta from K on) with added diffuse functions, and with no counterpoise correction. Open shells are unrestricted, and so is a singlet where that lowers it. Each species has the spin that is lowest in ωB97M-V, which is the main method. ωB97M(2) is a double hybrid.", "CCSD(T)": "On restricted Hartree–Fock orbitals, in x2c-TZVPPall, plus MP2's change on going to x2c-QZVPPall with added diffuse functions. Hf to Hg instead have cc-pwCVTZ-PP and cc-pwCVQZ-PP, with core potentials. The valence is correlated, with any shells just under it, and the rest is frozen. It isn't extrapolated to a complete basis.", "thermal_terms": "An ideal gas at 1 bar, of rigid rotors with PBE0-D3(BJ)'s unscaled harmonic vibrations. The entropy of modes under about 100 cm⁻¹ is damped by Grimme's formula. Only one conformer counts, so entropies and free energies of floppy molecules are rough. All the methods share these terms, and the spin–orbit shift.", "charges_and_bond_orders": "Intrinsic charges and spin populations come from the DFT code's own form of intrinsic atomic orbitals, and bond orders are Wiberg–Mayer indices in similar orbitals.", "spin_orbit_coupling": "Its shift is that of self-consistent two-component PBE0, in a triple-zeta basis with spin–orbit core potentials on heavy atoms. A light degenerate radical has its first-order lowering instead, and a free F, Cl or Br atom has its hydride's shift plus that lowering (an atom's from the DFT code's built-in PBE atom)."}, "check_against_measurements": "On 36 measured main-group bond enthalpies (nearly all to H, halogens or alkyls, and none of them to Ga or In), ωB97M-V is off by a mean of 10 kJ/mol (3.1%), and passes the marks that were set beforehand. Its changes between like molecules are 18% off, and 40 of the 40 clear ones have the right sign. The other methods' mean errors are PBE0-D3(BJ) 4.7% on 39, r²SCAN-D4 5.4% on 39, ωB97M(2) 3.3%, CCSD(T) 3.3% on 38. Cases that the two ωB97M functionals were probably fitted to don't count for those.", "check_of_the_search": "Of 139 random reactions that were searched again, with 2.5 times the effort and other random starts, 0 of 263 species and 2 of 32 saddles came out over 4 kJ/mol lower. The largest fall in a barrier was 41 kJ/mol (13%). The reaction enthalpies moved by a mean of 0.1 kJ/mol (0.04%). That leaves out 1 whose repeat hadn't ended.", "products_less_reactants": {"enthalpy_at_298_K_kJ_per_mol": {"ωB97M-V": 298.1, "PBE0-D3(BJ)": 280.8, "r²SCAN-D4": 275.7, "ωB97M(2)": 300.3, "CCSD(T)": 300.8}, "agreement": "The 5 values agree on its sign. They span 25 kJ/mol, or 8% of ωB97M-V's.", "its_parts_kJ_per_mol": {"ωB97M-V electronic energy": 313.8, "spin–orbit shift": -0.2, "PBE0-D3(BJ) zero-point energy": -20.8, "heating to 298 K": 5.2}, "PBE0-D3(BJ)_entropy_at_298_K_J_per_mol_K": 114, "ωB97M-V_Gibbs_energy_at_1_bar_kJ_per_mol": {"298 K": 264, "500 K": 240, "700 K": 215}, "D3(BJ)_dispersion's_part_of_PBE0's_value_kJ_per_mol": 1.4}, "the_broken_bond_in_PBE0-D3(BJ)": {"ligand": "H", "distances_Å": {"Sn–H": 1.721}, "bond_order": 0.9, "relaxed_force_constant_N_per_m": 207, "ligand's_intrinsic_charge_e": -0.17, "ligand's_Bader_charge_e": -0.36, "electronic_energy_to_part_the_unrelaxed_fragments_kJ_per_mol": 302, "their_relaxation_afterwards_kJ_per_mol": {"the rest": -7, "the ligand": 0}}, "ceilings_on_the_rate": {"method": "A rough ceiling, as no path was searched: the equilibrium constant, times the rate at which the two products would rejoin if every collision of hard spheres 5 Å across did so, and at most kT/h. A barrier to rejoining, a change of spin or the need to line up makes the real rate lower, perhaps by powers of ten. It's the forward rate alone, in the high-pressure limit, so a small molecule at a reactor's pressure can be far slower, and a surface far faster. The rates aren't checked against measurements, and an error of 10 kJ/mol changes one 8-fold at 300 °C. The methods share their entropies, whose error can be tenfold too, and isn't in the spread.", "200 °C": {"log10_of_the_rate_per_s": {"ωB97M-V": -16.3, "PBE0-D3(BJ)": -14.3, "r²SCAN-D4": -13.8, "ωB97M(2)": -16.5, "CCSD(T)": -16.6}, "spread_across_methods_in_powers_of_ten": 2.8, "in_ωB97M-V": {"set_by": "the products' parting", "ΔH_kJ_per_mol": 300, "log10_of_the_prefactor_of_exp(−ΔH/RT)_per_s": 16.9}}, "300 °C": {"log10_of_the_rate_per_s": {"ωB97M-V": -10.5, "PBE0-D3(BJ)": -8.9, "r²SCAN-D4": -8.4, "ωB97M(2)": -10.7, "CCSD(T)": -10.7}, "spread_across_methods_in_powers_of_ten": 2.3, "in_ωB97M-V": {"set_by": "the products' parting", "ΔH_kJ_per_mol": 301, "log10_of_the_prefactor_of_exp(−ΔH/RT)_per_s": 16.9}}, "400 °C": {"log10_of_the_rate_per_s": {"ωB97M-V": -6.4, "PBE0-D3(BJ)": -5.1, "r²SCAN-D4": -4.7, "ωB97M(2)": -6.6, "CCSD(T)": -6.6}, "spread_across_methods_in_powers_of_ten": 2.0, "in_ωB97M-V": {"set_by": "the products' parting", "ΔH_kJ_per_mol": 301, "log10_of_the_prefactor_of_exp(−ΔH/RT)_per_s": 17.0}}}, "species": [{"species": "SnH3(NEtMe)", "name": "(ethylmethylamido)trihydridotin", "formula": "C3H11NSn", "spin": "singlet", "starts_relaxed": {"by the learned potential": 24, "by DFT, until clearly higher": 3}, "in_PBE0-D3(BJ)": {"bonds_to_the_centre": [{"ligand": "H", "count": 2, "distances_Å": {"Sn–H": 1.706}, "bond_order": 0.94, "relaxed_force_constant_N_per_m": 221, "ligand's_intrinsic_charge_e": -0.14}, {"ligand": "H", "count": 1, "distances_Å": {"Sn–H": 1.721}, "bond_order": 0.9, "relaxed_force_constant_N_per_m": 207, "ligand's_intrinsic_charge_e": -0.17}, {"ligand": "NEtMe", "count": 1, "distances_Å": {"Sn–N": 2.04}, "bond_order": 0.82, "relaxed_force_constant_N_per_m": 255, "ligand's_intrinsic_charge_e": -0.36}], "angles_degrees": {"H–Sn–H": [110, 111], "H–Sn–N": [104, 109, 111]}, "centre's_charge_e": {"intrinsic": 0.81, "Bader": 1.59}, "dipole_moment_D": 0.41, "highest_filled_level_eV": -6.05, "orbital_gap_eV": 5.77, "zero_point_energy_kJ_per_mol": 341.4, "entropy_at_298_K_J_per_mol_K": 382, "strongest_harmonic_infrared_bands_[cm⁻¹,km/mol]": [[690, 218], [711, 113], [1886, 174], [1949, 271], [2942, 111]], "atoms_Å": "Sn 0.000 0.000 0.000; H -0.791 -0.536 -1.413; H -1.088 0.768 1.068; H 0.781 -1.325 0.772; C 2.272 0.178 -2.382; C 2.538 1.090 -1.204; N 1.337 1.461 -0.488; C 1.626 2.412 0.563; H 1.901 -0.802 -2.065; H 3.191 0.003 -2.943; H 1.534 0.618 -3.055; H 3.285 0.619 -0.539; H 3.008 2.014 -1.569; H 0.712 2.708 1.080; H 2.068 3.319 0.133; H 2.336 2.036 1.319"}}, {"species": "SnH2(NEtMe)", "name": "(ethylmethylamido)dihydridotin", "formula": "C3H10NSn", "spin": "doublet", "⟨S²⟩_in_ωB97M-V": 0.757, "starts_relaxed": {"by the learned potential": 32, "by DFT, until clearly higher": 3}, "in_PBE0-D3(BJ)": {"bonds_to_the_centre": [{"ligand": "H", "count": 2, "distances_Å": {"Sn–H": 1.736}, "bond_order": 0.94, "relaxed_force_constant_N_per_m": 190, "ligand's_intrinsic_charge_e": -0.14}, {"ligand": "NEtMe", "count": 1, "distances_Å": {"Sn–N": 2.057}, "bond_order": 1.0, "relaxed_force_constant_N_per_m": 226, "ligand's_intrinsic_charge_e": -0.21}], "angles_degrees": {"H–Sn–H": [107], "H–Sn–N": [99, 105]}, "centre's_charge_e": {"intrinsic": 0.49, "Bader": 1.12}, "centre's_intrinsic_spin_population": 0.58, "dipole_moment_D": 1.47, "highest_filled_level_eV": -5.44, "orbital_gap_eV": 2.66, "zero_point_energy_kJ_per_mol": 320.6, "entropy_at_298_K_J_per_mol_K": 382, "strongest_harmonic_infrared_bands_[cm⁻¹,km/mol]": [[684, 137], [1790, 201], [1826, 286], [2953, 89], [2976, 107]], "atoms_Å": "Sn 0.000 0.000 0.000; H 1.536 -0.489 0.644; H 0.037 1.725 -0.180; C -2.865 1.341 0.998; C -2.547 0.078 1.765; N -1.172 -0.345 1.655; C -0.913 -1.535 2.428; H -2.746 1.196 -0.079; H -3.900 1.637 1.175; H -2.215 2.162 1.304; H -3.226 -0.729 1.446; H -2.761 0.239 2.832; H -1.565 -2.374 2.147; H 0.124 -1.852 2.315; H -1.085 -1.333 3.493"}}, {"species": "H", "name": "hydrogen atom", "formula": "H", "smiles": "[H]", "spin": "doublet", "⟨S²⟩_in_ωB97M-V": 0.75}], "run_times": ["search over shapes, conformers and spins, with the learned potential OrbMol-v2, 2 runs (15 to 16 atoms): 54 to 134 s each on 4 vCPUs (AMD EPYC).", "PBE0-D3(BJ) relaxations and vibrations, in the DFT code, 2 runs (15 to 16 atoms): 199 to 344 s each on 8 vCPUs (AMD EPYC).", "single points in four functionals, with PBE0's charges and bond orders, in the DFT code, 2 runs (15 to 16 atoms): 68 to 96 s each on 8 vCPUs (AMD EPYC).", "PBE0-D3(BJ) relaxations and vibrations, in the DFT code (1 atoms): 4 s on 4 vCPUs (Intel Xeon).", "single points in four functionals, with PBE0's charges and bond orders, in the DFT code (1 atoms): 7 s on 4 vCPUs (Intel Xeon).", "PBE0 single points without and with spin–orbit coupling, in the DFT code, 3 runs (1 to 16 atoms): 3 to 69 s each on 4 vCPUs (AMD EPYC).", "CCSD(T) in a triple-zeta basis, and MP2 in a quadruple-zeta one, in the DFT code, 2 runs (15 to 16 atoms): 86 to 588 s each on 16 vCPUs (AMD EPYC).", "CCSD(T) in a triple-zeta basis, and MP2 in a quadruple-zeta one, in the DFT code (1 atoms): 2 s on 4 vCPUs (AMD EPYC).", "PBE0-D3(BJ) single points of the two unrelaxed fragments, in the DFT code (15 atoms): 9 s on 4 vCPUs (AMD EPYC)."]}